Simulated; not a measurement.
{"material": "Fm-3m Au(111) on Im-3m Li(100)", "family": "joints between two conductors", "design": {"substrate": "Li", "film": "Au", "fit": 1}, "method": "One abrupt interface between two stoichiometric slabs in vacuum, at 0 K, with the film strained to the substrate. Indices are on the axes of each space group's standard setting. Each crystal was relaxed beforehand in r²SCAN+rVV10 in VASP. The learned potential PET-MAD ranked its faces and endings, and with D3 chose the arrangement, and but for magnetic metals and some other magnets set the film's thinning and inner displacements and each slab's far face, which DFT holds as they are. r²SCAN+rVV10 in our DFT code (PAW, 480 eV, dipole correction) relaxed up to 6 Å on each side of the interface, and the same atoms of each slab alone, for up to three pairs of endings. The values are those of the pair with the highest work of separation less the cost of its two cuts, which is the potential's less what the bare slabs gain in DFT.", "check_against_measurements": {"summary": "The works were compared with published values for 30 pairs. The 6 pairs of solid elements, whose values rest on estimated surface energies, were 0.27 J/m² off (root mean square), but the 24 of a metal on a carbide, nitride or boride, mostly measured as liquid drops and then raised by 28% (the median by which the solid metals' calculated surface energies exceed their liquids' measured surface tensions), were 1.3 J/m² too high on average, and their differences hardly beat predicting none (1.15 against 1.26 J/m²). The work functions of 41 faces, nearly all of elements, were 0.31 eV off, and 0.11 eV too low on average. Works between other compounds, and the distance, are unchecked. About a fifth of the library was added after this comparison: most of its magnets, ordered alloys and semimetals, every crystal of over 24 atoms, and those with Pr, Nd or a noble gas.", "properties": {"work of separation": {"bar": "missed, with an error in a change of 1.18 J/m², against a bar of 0.45 and 1.44 for predicting no change", "least_change_taken_as_resolved": "1.45 J/m²"}, "contact potential": {"bar": "missed, with an error in a change of 0.41 eV, against a bar of 0.30 and 0.82 for predicting no change", "least_change_taken_as_resolved": "0.45 eV"}}}, "warnings": ["Nothing tests how far the two crystals would react in time, or whether this interface could be grown. Other faces, endings or oxygen contents can give very different values."], "caution": "Some of these results are doubtful; see the notes after them.", "substrate": {"formula": "Li", "space_group": "Im-3m", "lattice_lengths_A": [3.474, 3.474, 3.474], "face": "(100)", "cells_in_the_ending": 1, "outer_planes_before_relaxing": "Li, Li at 1.7 Å", "bare_work_function_eV": 3.06}, "film": {"formula": "Au", "space_group": "Fm-3m", "lattice_lengths_A": [4.112, 4.112, 4.112], "face": "(111)", "cells_in_the_ending": 1, "outer_planes_before_relaxing": "Au, Au at 2.4 Å", "note": "The lattice lengths are the unstrained crystal's, and the bare levels the strained film's.", "bare_work_function_eV": 5.31}, "fit": "5 cells of Au(111) on 3 of Li(100), with [1-21] along [01-1], in 36.2 Å² and 46 atoms; the film is strained by +1.4% and −2.4% in the plane and +0.8% along its normal", "values": {"work_of_separation_J_per_m2": 2.29, "shortest_distance_across_A": 2.46, "contact_potential_eV": 2.25}, "standard_errors": {}, "definitions": {"work_of_separation_J_per_m2": "The energy to part the interface into two relaxed slabs, with the film still strained.", "shortest_distance_across_A": "The shortest distance between an atom of the substrate and one of the film.", "contact_potential_eV": "The film's work function less the substrate's, on the bare faces that join."}, "search": ["the learned potential PET-MAD, with D3's dispersion, relaxed 32 placings, and has a work of separation of 2.38 J/m² for this one"], "other_endings": [], "bonding": "shortest distance across 2.46 Å (Au–Li, the film's atom first); contacts within 1.17 times their covalent radii and 0.7 Å of both atoms' shortest: Au–Li 52.5 per nm² at 2.46–3.06 Å", "structure": {"cell_A": [[3.474, 3.474, 0.0], [-6.948, 3.474, 0.0], [0.0, 0.0, 34.56]], "symbols": "Li Li Li Li Li Li Li Li Li Li Li Li Li Li Li Li Li Li Li Li Li Au Au Au Au Au Au Au Au Au Au Au Au Au Au Au Au Au Au Au Au Au Au Au Au Au", "substrate_atoms": 21, "positions_from_the_learned_potential_A": [[-3.47, 3.49, 6.54], [-1.74, 5.22, 8.39], [-3.47, 3.48, 10.07], [-1.74, 5.21, 11.75], [-3.25, 3.38, 13.34], [-1.63, 5.52, 15.26], [-2.55, 3.5, 16.74], [0.0, 0.01, 6.54], [1.74, 1.75, 8.39], [-0.0, 0.0, 10.07], [1.74, 1.74, 11.75], [-0.08, 0.11, 13.43], [-4.89, 4.9, 14.74], [3.05, 3.22, 16.76], [0.0, 3.49, 6.54], [-1.74, 1.75, 8.39], [-0.0, 3.48, 10.07], [-1.74, 1.74, 11.75], [-0.11, 3.38, 13.43], [-2.11, 1.4, 15.28], [0.24, 2.46, 16.3], [-2.0, 3.61, 28.02], [-3.16, 2.44, 25.57], [-3.63, 4.06, 23.18], [-2.01, 3.56, 20.66], [-0.32, 4.74, 17.36], [-4.08, 5.69, 28.02], [-5.24, 4.52, 25.57], [1.23, 2.67, 23.18], [-4.13, 5.64, 20.88], [-4.94, 3.98, 17.07], [-4.77, 2.91, 28.02], [-2.47, 5.22, 25.57], [-6.41, 3.36, 23.18], [-4.79, 2.9, 20.69], [-2.75, 5.3, 18.52], [0.78, 4.3, 28.02], [-0.38, 3.13, 25.57], [-0.85, 4.75, 23.18], [0.7, 4.33, 20.74], [-1.28, 1.92, 18.26], [0.09, 1.52, 28.02], [2.4, 3.83, 25.57], [-1.54, 1.97, 23.18], [0.03, 1.46, 20.78], [1.36, 2.71, 18.58]], "relaxed_positions_A": [[-3.47, 3.49, 6.54], [-1.74, 5.22, 8.39], [-3.47, 3.48, 10.07], [-1.74, 5.21, 11.75], [-3.23, 3.38, 13.34], [-1.61, 5.51, 15.38], [-2.58, 3.52, 16.83], [0.0, 0.01, 6.54], [1.74, 1.75, 8.39], [-0.0, 0.0, 10.07], [1.74, 1.74, 11.75], [-0.1, 0.09, 13.47], [-4.89, 4.87, 14.83], [3.05, 3.23, 16.76], [0.0, 3.49, 6.54], [-1.74, 1.75, 8.39], [-0.0, 3.48, 10.07], [-1.74, 1.74, 11.75], [-0.1, 3.38, 13.48], [-2.14, 1.43, 15.42], [0.23, 2.51, 16.34], [-1.99, 3.67, 28.02], [-3.16, 2.5, 25.57], [-3.63, 4.12, 23.18], [-2.05, 3.56, 20.67], [-0.35, 4.75, 17.53], [-4.08, 5.75, 28.02], [-5.24, 4.58, 25.57], [1.24, 2.73, 23.18], [-4.15, 5.66, 20.91], [-4.97, 3.99, 17.19], [-4.77, 2.97, 28.02], [-2.46, 5.28, 25.57], [-6.41, 3.42, 23.18], [-4.81, 2.92, 20.73], [-2.79, 5.34, 18.58], [0.79, 4.36, 28.02], [-0.38, 3.19, 25.57], [-0.85, 4.81, 23.18], [0.66, 4.34, 20.79], [-1.26, 1.92, 18.3], [0.09, 1.58, 28.02], [2.4, 3.89, 25.57], [-1.54, 2.03, 23.18], [0.0, 1.48, 20.8], [1.37, 2.76, 18.62]], "largest_force_eV_per_A": 0.025}, "notes_on_the_results": {"warnings": ["The joined cell has rearranged, moving an atom of Au in Au by 1.6 Å, and another search could end elsewhere."]}, "run_times": ["structure search with the learned potential PET-MAD and D3 (46 atoms): 122 s on 16 vCPUs (AMD EPYC).", "r²SCAN+rVV10 relaxation of a slab in our DFT code, 2 runs (25 to 46 atoms): 38 to 70 s each on 16 vCPUs (AMD EPYC).", "r²SCAN+rVV10 single point of a slab in our DFT code, 2 runs (25 to 46 atoms): 57 to 74 s each on 16 vCPUs (AMD EPYC, Intel Xeon).", "r²SCAN+rVV10 relaxation of a slab in our DFT code (21 atoms): 81 s on 16 vCPUs (Intel Xeon).", "r²SCAN+rVV10 single point of a slab in our DFT code (21 atoms): 26 s on 16 vCPUs (AMD EPYC)."]}